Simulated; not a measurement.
{"formula": "GeSi", "space_group": "F-43m", "property": "a dopant's or impurity's charge states, levels and formation energy", "of": {"defect": "As on Ge's site"}, "series": ["Guests on Ge's site in GeSi (F-43m)", "As on Ge's site in different crystals"], "results": {"r²SCAN": {"method": {"name": "r²SCAN supercell at one k-point, searched from several starting structures in PBEsol, corrected for its size, and set against HSE06's band edges", "program": "VASP 6.6.1 for the supercells and the alignment of the band edges, and our DFT code for the host's permittivities, gap in HSE06 and competing phases, with our own scripts for the search, the relaxations and the size correction", "known_error": "As it's run here, 16 levels of single donors were 0.12 eV from measured ones on average, or 39% of their mean depth. It gave no value for 4 more, which may be the harder ones. The tests of the method as it's run here weren't blind: the calculation, and our rules for which values count, were refined after results on those cases had been seen, though nothing was fitted to them. With earlier builds and no larger supercell, a blind test missed our pass mark on 20 donors, whose depths were 0.15 eV from measured ones on average (75% of the mean depth). Formation energies were checked only for 8 interstitial 3d metals in Si, and were 0.43 eV (16%) from measured ones on average, and mostly too low.", "formation_energies": "They are VASP's, all shifted by under 0.01 eV, which is our DFT code's difference from it on single points at a charge of +1, each with its own elements. That is because VASP's PAW files here are lighter."}, "values": {"host_band_gap_in_HSE06_eV": 1.09, "stable_charges": [1, 0], "further_charges_may_be_stable": true, "transition_levels": [{"charges": "+1/0", "above_valence_band_eV": null, "below_conduction_band_eV": null}], "formation_energy_with_fermi_level_at_valence_band_top_eV": {"+1": 0.03, "0": 1.1, "-1": 2.65}, "formation_energy_with_fermi_level_in_mid_gap_eV": 0.57, "growth_for_these_energies": {"favours_the_defect": "most", "chemical_potentials_from_elements_at_0_K_eV": {"As": -0.24, "Ge": 0.0}, "in_equilibrium_with": ["the phases into which the crystal would decompose, in its place", "elemental Ge", "elemental Si", "solid SiAs (structure by analogy)"]}, "unpaired_electrons": {"+1": 0, "0": 1}}, "bader_charges": {"method": "Bader's partition of r²SCAN's density in our DFT code, on VASP's structures and spins, in units of e. They are usually much smaller than formal charges.", "by_the_cell's_charge": {"+1": {"guest": -1.09, "atom_that_it_replaces": -0.34, "nearest_neighbours": [{"element": "Si", "count": 4, "mean_charge": 0.5, "in_the_perfect_crystal": 0.34}]}, "0": {"guest": -0.98, "atom_that_it_replaces": -0.34, "nearest_neighbours": [{"element": "Si", "count": 4, "mean_charge": 0.45, "in_the_perfect_crystal": 0.34}]}}}, "second_code": {"method": "Our DFT code repeated the stable states in r²SCAN as single points on VASP's structures and spins, with its own PAW files and its own energies of the elements. It then searched each for a lower electronic state, with the spin free and the atoms held. The structures, the band edges, any change in a larger supercell and any hydrogen-like estimate are taken from the first calculation, so those aren't checked.", "formation_energy_from_the_elements_in_mid_gap": {"VASP_eV": 0.33, "dft_eV": 0.33, "difference_as_percent": 0.6}, "search_by_charge": {"+1": "It found no state more than 0.05 eV lower.", "0": "It found no state more than 0.05 eV lower."}}}, "HSE06": {"method": {"name": "HSE06 supercell at one k-point, with the atoms relaxed from where r²SCAN left them after a search in PBEsol, and corrected for its size", "program": "Our DFT code, after the semilocal runs in VASP 6.6.1, with our own scripts for the search, the relaxations and the size correction", "known_error": "As it's run here, 19 levels of single donors were 0.10 eV from measured ones on average, or 32% of their mean depth. It gave no value for 1 more, which may be the harder ones. The tests of the method as it's run here weren't blind: the calculation, and our rules for which values count, were refined after results on those cases had been seen, though nothing was fitted to them. With an earlier build of VASP, no larger supercell and the atoms held, a blind test missed our pass mark on 20 donors, whose depths were 0.13 eV from measured ones on average (59% of the mean depth)."}, "values": {"host_band_gap_eV": 1.09, "stable_charges": [1, 0], "further_charges_may_be_stable": true, "transition_levels": [{"charges": "+1/0", "above_valence_band_eV": null, "below_conduction_band_eV": null}]}}, "DD-RSH-CAM": {"method": {"name": "DD-RSH-CAM supercell at one k-point, with the atoms relaxed from where r²SCAN left them after a search in PBEsol, and corrected for its size", "program": "Our DFT code, after the semilocal runs in VASP 6.6.1, with our own scripts for the search, the relaxations and the size correction", "known_error": "As it's run here, 20 levels of single donors were 0.15 eV from measured ones on average, or 50% of their mean depth, and mostly too deep. The tests of the method as it's run here weren't blind: the calculation, and our rules for which values count, were refined after results on those cases had been seen, though nothing was fitted to them. With an earlier build of VASP, no larger supercell and the atoms held, a blind test missed our pass mark on 17 donors, whose depths were 0.19 eV from measured ones on average (79% of the mean depth)."}, "values": {"host_band_gap_eV": 1.01, "stable_charges": [1, 0], "further_charges_may_be_stable": true, "transition_levels": [{"charges": "+1/0", "above_valence_band_eV": null, "below_conduction_band_eV": null}]}}}, "agreement": "The functionals r²SCAN, HSE06 and DD-RSH-CAM agree that this defect can turn positive (a donor level), and that it is stable at a charge of +1 and 0. A level counts here however deep it is, and needn't dope the crystal. Further charges may be stable in each. No level has a value in two of them. Levels that aren't settled in r²SCAN, HSE06 and DD-RSH-CAM are left out of this comparison, and may differ more. These results aren't independent: the hybrids start from r²SCAN's structures and spins, or from each other's, and try no other charge, and r²SCAN takes HSE06's band edges.", "formation_energy_from_the_elements_in_mid_gap": {"about": "The guest comes from its element at 0 K, and any atom that it replaces returns to its own, so no compound limits their chemical potentials. The Fermi level is in the middle of HSE06's gap, and each method has its own lowest charge there. The elements have r²SCAN's structures and magnetic orders in each method, but for weak moments and moves worth under 0.05 eV, and any change that r²SCAN found in a larger supercell is added in each. Unless it's noted otherwise, the r²SCAN and rev-vdW-DF2 values are VASP's, shifted by our DFT code's difference from it on single points in r²SCAN. The HSE06 value comes from the same code and supercells as its levels, with no dispersion forces. The rev-vdW-DF2 value comes from single points in VASP on r²SCAN's structures and spins, at each charge within 0.5 eV of the lowest in r²SCAN. HSE06's and rev-vdW-DF2's formation energies haven't been checked against measurements.", "r²SCAN": {"program": "VASP, shifted towards our DFT code", "charge": 1, "energy_eV": 0.33}, "HSE06": {"no_value": "It isn't settled in this method."}, "rev-vdW-DF2": {"program": "VASP, shifted towards our DFT code", "charge": 1, "energy_eV": 0.35}, "agreement": {"on_the_sign": "they agree", "spread_eV": 0.02, "spread_as_percent_of_the_mean_size": 6}}, "explaining_quantities": {"about": "These are for the first supercell, and the charges that came out stable, except those whose energy is only an estimate. Each functional relaxes from the last one's structure, and stops once it's predicted to gain under 8 meV more (16 in r²SCAN, after its first step), so distances may be a few hundredths of an Å off its own minimum, or still the last one's. One k-point can split bonds that should be equal, by as much as 6% for a soft centre in a narrow gap, and so a splitting of that size doesn't show a real distortion. A guest's move off its site may be false too. Orbitals are Kohn–Sham ones at the supercell's one k-point, which misses the band edges, and count from that functional's own valence-band top with no correction for the cell's charge, so they aren't transition levels. The nearest atoms needn't all be bonded.", "host_band_edges_on_r²SCAN's_structure_with_the_mean_potentials_aligned": {"r²SCAN": {"valence_band_top_eV": 0.0, "conduction_band_bottom_eV": 0.78}, "HSE06": {"valence_band_top_eV": -0.21, "conduction_band_bottom_eV": 0.89}}, "host_static_permittivity_in_r²SCAN_principal_values": [13.0, 13.0, 13.0], "r²SCAN": {"moments_and_shares": "within VASP's atomic spheres", "nearest_atoms_of_the_replaced_atom_Å": {"Si": [2.4, 2.4, 2.41, 2.4]}, "by_charge": {"+1": {"no_atom_moved_in_this_functional": true, "nearest_atoms_Å": {"Si": [2.43, 2.43, 2.44, 2.44]}, "guest_off_its_site_Å": 0.01, "largest_move_of_a_host_atom_Å": 0.04, "the_cell's_moment_μB": 0, "highest_filled_orbital": {"eV": -0.26, "percent_on_the_guest": 1}, "lowest_empty_orbital": {"eV": 1.06, "percent_on_the_guest": 13}}, "0": {"no_atom_moved_in_this_functional": true, "nearest_atoms_Å": {"Si": [2.43, 2.44, 2.44, 2.45]}, "guest_off_its_site_Å": 0.01, "largest_move_of_a_host_atom_Å": 0.06, "the_cell's_moment_μB": 1, "moment_on_the_guest_μB": 0.04, "highest_filled_orbital": {"eV": 0.94, "percent_on_the_guest": 14}, "lowest_empty_orbital": {"eV": 1.17, "percent_on_the_guest": 6}}}}, "HSE06": {"moments_and_shares": "Hirshfeld's and Voronoi's, in our DFT code", "nearest_atoms_of_the_replaced_atom_Å": {"Si": [2.4, 2.4, 2.41, 2.4]}, "by_charge": {"+1": {"is_settled": false, "no_atom_moved_in_this_functional": true, "nearest_atoms_Å": {"Si": [2.43, 2.43, 2.44, 2.44]}, "guest_off_its_site_Å": 0.01, "largest_move_of_a_host_atom_Å": 0.04, "the_cell's_moment_μB": 0, "highest_filled_orbital": {"eV": -0.33, "percent_on_the_guest": 1}, "lowest_empty_orbital": {"eV": 1.43, "percent_on_the_guest": 6}}}}, "DD-RSH-CAM": {"moments_and_shares": "Hirshfeld's and Voronoi's, in our DFT code", "nearest_atoms_of_the_replaced_atom_Å": {"Si": [2.4, 2.4, 2.41, 2.4]}, "by_charge": {"+1": {"is_settled": false, "no_atom_moved_in_this_functional": true, "nearest_atoms_Å": {"Si": [2.43, 2.43, 2.44, 2.44]}, "guest_off_its_site_Å": 0.01, "largest_move_of_a_host_atom_Å": 0.04, "the_cell's_moment_μB": 0, "highest_filled_orbital": {"eV": -0.31, "percent_on_the_guest": 1}, "lowest_empty_orbital": {"eV": 1.33, "percent_on_the_guest": 6}}}}}, "structure": {"host": {"relaxed_in": "r²SCAN", "relaxed_by": "our DFT code", "cell": {"a": 5.547}, "sites": [["Ge", "4a", 0, 0, 0], ["Si", "4c", 0.25, 0.25, 0.25]], "starting_structure": "a calculated one from the Materials Project"}, "defect_in_r²SCAN": {"supercell_vectors_Å": [[-8.32, 0.0, 8.32], [0.0, 8.32, 8.32], [-8.32, 8.32, 0.0]], "the_16_nearest_atoms_from_the_guest_by_charge_Å": {"+1": [["Si", 1.4, -1.42, -1.4], ["Si", -1.4, -1.42, 1.4], ["Si", 1.41, 1.4, 1.42], ["Si", -1.41, 1.4, -1.41], ["Ge", 2.78, 2.76, -0.02], ["Ge", 2.77, 0.0, -2.77], ["Ge", 0.02, 2.77, -2.78], ["Ge", -0.02, 2.77, 2.78], ["Ge", -2.78, 2.77, 0.02], ["Ge", -2.77, 0.0, 2.78], ["Ge", -2.78, -0.04, -2.78], ["Ge", 2.78, -0.04, 2.79], ["Ge", -0.02, -2.79, -2.78], ["Ge", -2.78, -2.79, -0.02], ["Ge", 2.78, -2.79, 0.03], ["Ge", 0.02, -2.79, 2.78]], "0": [["Si", 1.42, -1.37, -1.43], ["Si", -1.43, -1.37, 1.42], ["Si", 1.4, 1.42, 1.41], ["Si", -1.41, 1.42, -1.4], ["Ge", 2.77, -2.77, 0.0], ["Ge", 0.0, -2.77, 2.77], ["Ge", -0.01, -2.77, -2.78], ["Ge", -2.78, -2.77, 0.0], ["Ge", 2.77, 2.78, -0.02], ["Ge", 2.77, -0.02, 2.78], ["Ge", -0.02, 2.78, 2.77], ["Ge", 0.01, 2.78, -2.78], ["Ge", -2.78, -0.02, -2.78], ["Ge", -2.78, 2.78, 0.02], ["Ge", 2.78, 0.01, -2.79], ["Ge", -2.79, 0.01, 2.78]]}}}, "notes": {"on all the methods": ["Charges from +1 to −1 were calculated, in a supercell of 54 atoms whose images lie 11.8 Å apart. There, at one mean-value k-point, away from Γ, VASP relaxed 18 defect structures with PBEsol, and then, with r²SCAN, the best at each charge that the defect held. A relaxation stops, often at its first step in the second functional, once it is predicted to gain under 4 meV more in the first or 8 meV in the second (16 after its first step), and that gain is counted. One that runs out of steps may have up to 50 meV left. The size correction (after Kumagai and Oba) uses a static permittivity of 13.0. Of the structures in PBEsol, 8 began from random distortions, at charges of +1 and 0. Where PBEsol left other forms near the best there, the lowest few were relaxed in r²SCAN too. That stage found no clearly lower state that is counted.", "With r²SCAN, VASP also ran the states that are stable or nearly so in a larger supercell, of 128 atoms whose images lie 15.7 Å apart, but at a charge of 0, a carrier that was held in the first cell didn't stay localised there by our test, which can be too strict. So they all keep the first cell's energies, of which that state's is less sure than usual.", "At a charge of −1 the extra electrons spread widely from each of the search's usual starting structures that settled in PBEsol, whose conduction band lies too low. So four distorted starting structures were relaxed again at a k-point where that band lies 0.15 eV higher. None gave a settled structure with those electrons localised in the gap. A DX centre isn't ruled out.", "Only the nearest neighbours are listed, so longer bonds may be left out.", "Every value leaves out spin–orbit coupling, which in r²SCAN narrows the host's gap by 0.06 eV (7%).", "The host was relaxed with its symmetry kept. On a coarser k-mesh that both codes took, VASP's gap with the supercell's PAW files differs from our DFT code's in HSE06 by +0.009 eV (+0.9%), and in DD-RSH-CAM by +0.058 eV (+5.8%). The conduction-band bottom is set by our DFT code's gap, so depths below it from VASP's cells would change by as much against VASP's own.", "DD-RSH-CAM's share of exact exchange comes from the electronic permittivity in r²SCAN, and wasn't made self-consistent. Fitted to the screening in the random-phase approximation on r²SCAN's bands, its inverse range is 1.22 Å⁻¹.", "The search can still miss a lower structure. In 91 settled defects of a random sample, twelve further random starting structures at each charge that they held lowered the least energy at some Fermi level by over 0.1 eV in 11, in r²SCAN's first supercell. The median of those falls was 0.4 eV (17% of the gap), and the largest 1.9 eV. Counting unstable charges too, 27 of 424 states fell by over 0.1 eV. This record's values include no such further random structures.", "These energies are the first supercell's alone, at one k-point. ", "To scale any error here, 0.1 eV is 9.1% of this crystal's gap in HSE06. The tests and other runs of ours that the methods' notes cite mostly used earlier builds of the programs."], "on r²SCAN": ["Aligned by the mean electrostatic potential, HSE06's valence-band top lies 0.21 eV below r²SCAN's, and its conduction-band bottom 0.11 eV above r²SCAN's, whose gap is 0.78 eV with the supercell's settings. Unless it is said below, a deep level stays put while those edges move, so its depth changes by that edge's shift.", "Where one more hole or electron leaves the structure and the other spins much as they were, the number of such carriers that are taken to move with their band edge grows by at most one, and beyond the stable charges it doesn't fall. ", "It isn't clear whether one of its orbitals shifts with a band edge from r²SCAN to HSE06, which leaves its donor level and its acceptor level unsettled.", "At a charge of +1, it has 4 Si at 2.44 Å, where Ge had 4 Si at 2.40 Å. At a charge of 0, with one unpaired electron and 55% of the atoms' spin on three Si and one As, it has 4 Si at 2.44 Å, where Ge had 4 Si at 2.40 Å.", "These energies put the crystal 14 meV per atom above its competing phases of other formulas, which is within the functional's error, so it is taken as level with them, which narrows the chemical potentials' range or fixes them.", "These further numbers aren't settled. At a charge of 0 the search for a trapped electron found one that is bound by 0.01 eV, but only 17% of it lies on its leading atom. The distortion that traps the electron costs 0.11 eV, so that its light would peak at 0.97 eV.", "These numbers aren't settled, and are only for information. Counted from the valence-band top, the runs put the level (+1/0) at 1.08 eV.", "At a charge of −1, where it isn't stable, the last carriers may be the band's own, which only so small a cell holds near the defect.", "The chemical potentials rest on energies at 0 K in r²SCAN, by our DFT code, of the elements, the host and any competing phases, each relaxed within its symmetry and searched for lower magnetic states in small cells. Those phases were picked from lists of known and predicted crystals by earlier calculations and learned potentials' estimates, so one may have been missed. Unmeasured cells that seem to be only the host with a little of the guest weren't counted.", "The potentials depend on a compound of which our lists have no measured structure. If it isn't really so stable, the defect would usually cost less."], "on HSE06": ["Our DFT code then relaxed the perfect cell and three of the defect's structures in HSE06, on the same lattice. The perfect cell's atoms hardly moved. The valence-band top is the perfect cell's highest level, moved by HSE06's step from its k-point to the true top, and the gap of 1.1 eV is HSE06's by our DFT code.", "At each structure's end our DFT code searched for a lower electronic state, with the net spin free. The atoms were held in that search, so it can miss a state that is lower only once they have moved. For the states that count it found none more than 0.03 eV lower.", "As the Fermi level rises through the gap, the defect's charge goes from +1 to 0. (+1/0) isn't settled: at a charge of 0, the search for a trapped electron found, as its lowest, one that has at most a quarter of its orbital on any one atom, and whose depth this method can't give. It isn't known whether the defect can turn negative.", "Counting from the valence-band top, the study from r²SCAN's energies, in the same gap, has (+1/0) at 1.08 eV. Not all of that study's levels are settled.", "At a charge of +1, it has 4 Si at 2.44 Å, where Ge had 4 Si at 2.40 Å.", "The defect's own relaxation in HSE06 gained 0.00 eV at +1, 0.01 eV at 0 and 0.01 eV at −1.", "These further numbers aren't settled. By HSE06's own states, at +1, 0 and −1, (+1/0) lies 0.04 eV inside the conduction band. The energy of an electron in a wide orbital depends on the cell. At its one k-point, the perfect crystal's lowest empty level lies 0.46 eV above the conduction-band bottom, and the electron gains up to 0.11 eV by exchange with itself."], "on DD-RSH-CAM": ["Our DFT code then relaxed the perfect cell and three of the defect's structures in DD-RSH-CAM, on the same lattice. The perfect cell's atoms hardly moved. The valence-band top is the perfect cell's highest level, moved by DD-RSH-CAM's step from its k-point to the true top, and the gap of 1.0 eV is DD-RSH-CAM's by our DFT code. DD-RSH-CAM's share of exact exchange falls from 100% at short range to 8% at long range, which is the inverse of the crystal's electronic permittivity, and is half way between at 0.4 Å.", "At each structure's end our DFT code searched for a lower electronic state, with the net spin free. The atoms were held in that search, so it can miss a state that is lower only once they have moved. For the states that count it found none more than 0.03 eV lower.", "As the Fermi level rises through the gap, the defect's charge goes from +1 to 0. (+1/0) isn't settled: at a charge of 0, the search for a trapped electron found, as its lowest, one that has at most a quarter of its orbital on any one atom, and whose depth this method can't give. It isn't known whether the defect can turn negative.", "Counting from the valence-band top, the study from r²SCAN's energies, in HSE06's gap of 1.1 eV, has (+1/0) at 1.08 eV. That puts (+1/0) 0.01 eV below HSE06's conduction-band bottom. Not all of that study's levels are settled.", "At a charge of +1, it has 4 Si at 2.44 Å, where Ge had 4 Si at 2.40 Å.", "The defect's own relaxation in DD-RSH-CAM gained 0.00 eV at +1, 0.00 eV at 0 and 0.00 eV at −1.", "These further numbers aren't settled. By DD-RSH-CAM's own states, at +1, 0 and −1, (+1/0) lies 0.02 eV inside the conduction band. The energy of an electron in a wide orbital depends on the cell. At its one k-point, the perfect crystal's lowest empty level lies 0.44 eV above the conduction-band bottom, and the electron gains up to 0.14 eV by exchange with itself."]}, "run_times": ["HSE06 single point, with a search for lower states, in our DFT code (54 atoms): 113 s on 8 vCPUs (AMD EPYC).", "HSE06 relaxation, with a search for lower states, in our DFT code (54 atoms): 66 s on 8 vCPUs (AMD EPYC).", "HSE06 band edges of the host in our DFT code (2 atoms): 5 s on 16 vCPUs (AMD EPYC).", "HSE06 relaxation, with a search for lower states, in our DFT code, 2 runs (54 atoms): 13 to 21 s each on one H200.", "HSE06 relaxation, with a search for lower states, in our DFT code (54 atoms): 20 s on one H100.", "DD-RSH-CAM single point, with a search for lower states, in our DFT code (54 atoms): 104 s on 8 vCPUs (AMD EPYC).", "DD-RSH-CAM relaxation, with a search for lower states, in our DFT code (54 atoms): 64 s on 8 vCPUs (AMD EPYC).", "DD-RSH-CAM band edges of the host in our DFT code (2 atoms): 7 s on 16 vCPUs (AMD EPYC).", "DD-RSH-CAM relaxation, with a search for lower states, in our DFT code, 3 runs (54 atoms): 18 to 26 s each on one H200.", "HSE06 single point of a reference in our DFT code, 2 runs (2 atoms): 16 to 28 s each on 8 vCPUs (AMD EPYC).", "r²SCAN single point, with a search for lower states, in our DFT code, 3 runs (54 atoms): 26 to 98 s each on 8 vCPUs (AMD EPYC, Intel Xeon).", "r²SCAN single point of a reference in our DFT code, 2 runs (2 atoms): 4 to 5 s each on 8 vCPUs (AMD EPYC)."]}